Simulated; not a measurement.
{"formula": "HfFeRuSi", "space_group": "F-43m", "property": "Mössbauer parameters", "of": {"nucleus": "99Ru"}, "method": {"name": "r²SCAN", "program": "dft", "known_error": "In our tests its isomer shifts missed 11 measured ones by 0.06 mm/s on average, of a range of 1.9."}, "notes": ["The parameters are for atoms at rest. Velocities are for the γ ray of 89.4 keV.", "The isomer shift is against Ru metal, from the density at the nucleus by a straight line that is fitted to the measured shifts of 11 sites. Four of those are complex ions, which we calculated in salts of our own choice.", "The values leave out spin–orbit coupling.", "The remaining notes are on the crystal's structure and ground state.", "r²SCAN puts the magnetic metals Cr, Fe and Co too low in energy beside many of their compounds, so one that has been made can seem unstable, most of all where that element is among its competing phases.", "In an intermetallic compound, boride, carbide or silicide of a transition metal, the gap in r²SCAN can be too wide as well as too narrow."], "values": {"sites": {"Ru": {"isomer_shift_mm_per_s": -0.32, "quadrupole_coupling_mm_per_s": 0}}}, "structure": {"cell": {"a": 6.019}, "sites": [["Hf", "4a", 0, 0, 0], ["Fe", "4c", 0.25, 0.25, 0.25], ["Ru", "4d", 0.75, 0.75, 0.75], ["Si", "4b", 0.5, 0.5, 0.5]], "relaxed_in": "r²SCAN", "starting_structure": "a calculated one from the Open Quantum Materials Database"}, "ground_state": {"method": "r²SCAN", "program": "dft", "energy_above_hull_meV_per_atom": 198, "magnetic_order": "none"}, "notes_on_the_results": {"notes": ["By Löwdin's projections, Ru's d orbitals hold 7.51 electrons. These counts move charge from anions to cations, so they compare only between sites with like neighbours, and to about 0.03 electron."]}, "run_times": {"this_property": ["r²SCAN single point with electric field gradients (4 atoms, 9×9×9 k-mesh): 6 s on 4 vCPUs (AMD EPYC).", "r²SCAN single point (4 atoms, 9×9×9 k-mesh): 5 s on 4 vCPUs (AMD EPYC).", "Together these used 44 vCPU-seconds."]}}